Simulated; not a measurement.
{"formula": "TiGe2O6", "space_group": "C2/c", "property": "Seebeck coefficient against doping and temperature", "of": {"carriers": "holes"}, "method": {"name": "Boltzmann equation at a constant relaxation time, on r²SCAN's bands with spin–orbit coupling", "program": "The DFT code and BoltzTraP2 26.3.1"}, "notes": ["BoltzTraP2 interpolated the bands from 141 k-points that symmetry leaves distinct, and misses further points near the edges by about 1 meV.", "Each mass is that of one parabolic band with as many holes and the same conductivity or Seebeck coefficient.", "The values without an axis are for grains of all orientations side by side. In so low a symmetry the axes are the conductivity's principal ones, which are found anew at each doping and temperature.", "While one sign of carrier conducts, the coefficient depends on how the relaxation time changes with energy, and not on its length. The second set of values has scattering in proportion to the density of states, which in doped crystals missed measurements by more, nearly always falling short, and sometimes had the wrong sign.", "Doping only moves the Fermi level in the static crystal's bands, which is crude at 10²¹ per cm³. Phonon drag and polarons are left out, and whether the crystal can be so doped or so heated isn't calculated.", "The remaining notes are on the crystal's structure and ground state.", "In a wide-gap oxide of Ti, V, Nb, Ta, Mo or W, the gap in r²SCAN is typically 0 to 15% below the measured edge of absorption, by our tests."], "caution": "Some of these results are doubtful; see the notes after them.", "values": {"net_doping_per_cm3": [1e+18, 1e+19, 1e+20, 1e+21], "seebeck_coefficient_microvolt_per_K": {"300 K": [685, 487, 292, 121], "600 K": [767, 569, 371, 179], "900 K": [814, 616, 418, 222]}, "seebeck_coefficient_with_scattering_by_density_of_states_microvolt_per_K": {"300 K": [614, 416, 225, 71], "600 K": [708, 510, 313, 124], "900 K": [761, 562, 364, 169]}, "seebeck_coefficient_by_axis_microvolt_per_K": {"best conducting": {"300 K": [698, 500, 304, 126], "600 K": [767, 568, 370, 174], "900 K": [805, 607, 408, 211]}, "second": {"300 K": [666, 468, 274, 104], "600 K": [753, 555, 357, 167], "900 K": [803, 605, 407, 212]}, "third": {"300 K": [699, 502, 312, 178], "600 K": [842, 644, 447, 259], "900 K": [896, 697, 499, 304]}}, "conductivity_over_relaxation_time_1e18_per_ohm_m_s": {"300 K": [0.0088, 0.088, 0.87, 7.7], "600 K": [0.0063, 0.063, 0.62, 5.5], "900 K": [0.0043, 0.043, 0.42, 3.9]}, "conductivity_over_relaxation_time_by_axis_1e18_per_ohm_m_s": {"best conducting": {"300 K": [0.014, 0.14, 1.4, 14], "600 K": [0.011, 0.11, 1.1, 9.6], "900 K": [0.0072, 0.072, 0.71, 6.5]}, "second": {"300 K": [0.011, 0.11, 1.0, 8.1], "600 K": [0.0067, 0.067, 0.65, 5.5], "900 K": [0.0043, 0.043, 0.42, 3.8]}, "third": {"300 K": [0.0013, 0.013, 0.13, 1.2], "600 K": [0.0014, 0.014, 0.14, 1.4], "900 K": [0.0014, 0.014, 0.14, 1.4]}}, "fermi_level_below_the_valence_band_top_eV": {"300 K": [-0.14, -0.08, -0.02, 0.07], "600 K": [-0.35, -0.23, -0.11, 0.03], "900 K": [-0.58, -0.41, -0.23, -0.04]}, "conductivity_mass_in_electron_masses": {"300 K": [3.2, 3.2, 3.3, 3.7], "600 K": [4.5, 4.5, 4.5, 5.1], "900 K": [6.6, 6.6, 6.6, 7.3]}, "seebeck_mass_in_electron_masses": {"300 K": [4.4, 4.4, 4.5, 4.6], "600 K": [4.2, 4.2, 4.2, 4.0], "900 K": [4.0, 4.0, 4.0, 3.9]}, "highest_power_factor_over_relaxation_time_1e10_W_per_m_K2_s": {"300 K": 12, "600 K": 18, "900 K": 19}, "doping_at_that_power_factor_per_cm3": {"300 K": 7e+20, "600 K": 9e+20, "900 K": 1e+21}, "seebeck_coefficient_at_that_power_factor_microvolt_per_K": {"300 K": 150, "600 K": 185, "900 K": 222}, "gap_of_these_bands_eV": 3.81}, "structure": {"cell": {"a": 9.968, "b": 8.89, "c": 5.554, "beta": 109.84}, "sites": [["Ti", "4e", 0, 0.1019, 0.25], ["Ge", "8f", 0.2049, 0.4139, 0.2571], ["O", "8f", 0.1075, 0.0681, 0.6252], ["O", "8f", 0.1346, 0.4768, 0.9442], ["O", "8f", 0.1418, 0.23, 0.2448]], "relaxed_in": "r²SCAN", "starting_structure": "a calculated one from the Alexandria database"}, "ground_state": {"method": "r²SCAN", "program": "dft", "energy_above_hull_meV_per_atom": 51, "magnetic_order": "none"}, "notes_on_the_results": {"notes": ["The bands have a gap of 3.81 eV, against a gap of 3.81 eV without spin–orbit coupling.", "Within 0.3 eV of their top, the valence bands have maxima at the zone-boundary point k = (1, 0, 0) (one valley), at the zone-boundary point k = (1, 0, 0) (one valley, 0.08 eV lower) and at a point near k = (0.83, 0, −0.19) (2 valleys, 0.26 eV lower). Here k is in the reciprocal axes of the conventional cell. Valleys with a barrier of under 15 meV between them count as one.", "The highest power factor is sought among the dopings of 10¹⁷ to 10²¹ per cm³ that give the coefficient the carriers' own sign, and leave the Fermi level within 0.5 eV of the gap. At 900 K it is still rising at one of those limits."], "on_the_method": {"known_error": "In our only tests with gaps over 1 eV in r²SCAN, on three oxides and TiCoSb, whose gaps reach 2.2 eV, it fell short of all 14 measured coefficients, typically by a third."}}, "run_times": {"this_property": ["r²SCAN+SOC single point with band energies, 2 runs (18 atoms, 36 k-points): 17 s (bands at 51 k-points) and 43 s (bands at 126 k-points) on 16 vCPUs (AMD EPYC).", "BoltzTraP2, band interpolation and Boltzmann transport (18 atoms, 19 bands, 141 irreducible k-points): 6 s on 4 vCPUs (AMD EPYC).", "BoltzTraP2, band interpolation and search for valleys (18 atoms, 19 bands, 141 irreducible k-points): 2 s on 4 vCPUs (AMD EPYC).", "Together these used 17 vCPU-minutes."]}}